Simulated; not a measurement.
{"formula": "InGaP2", "space_group": "R3m", "property": "dielectric response", "method": {"name": "r²SCAN perturbation theory, at 0 K", "program": "dft", "known_error": "In our tests against measurements, in r²SCAN, electronic permittivities of main-group and closed-shell compounds were typically 4% too high (65 crystals), and static ones under 20 were 4% off (85, mostly measured at room temperature)."}, "notes": ["In our tests on crystals that have gaps under 1.5 eV and no Pb or Bi, the electronic permittivity was up to 40% off.", "The indices and the reflectance, at normal incidence, hold well below the gap and above the vibrations, and the polarisability is by Clausius and Mossotti's relation. A single permittivity is a mean over directions, and the single index and the reflectance follow from the mean electronic permittivity. The principal indices are listed lowest first, and the birefringence is their spread.", "Tensors have x along a and y in the plane of a and b, and a Born tensor is that of the atom at its site's listed position, with a row for each direction of the field. An element's sites are numbered in the structure's order.", "The listed frequencies are harmonic, at Γ and transverse, with each degenerate set given once. Stability away from Γ wasn't calculated.", "The static permittivity is for a cell that keeps its shape, so it leaves out any part from a piezoelectric strain."], "caution": "Some of these results are doubtful; see the notes after them.", "values": {"static_permittivity": 12.3, "electronic_permittivity": 9.71, "ionic_permittivity": 2.63, "refractive_index": 3.12, "principal_refractive_indices": [3.113, 3.113, 3.122], "birefringence": 0.009, "reflectance_below_the_gap": 0.264, "electronic_polarisability_Å3_per_formula_unit": 16.3, "static_permittivity_tensor": [[12.4, 0, 0], [0, 12.4, 0], [0, 0, 12.2]], "electronic_permittivity_tensor": [[9.69, 0, 0], [0, 9.69, 0], [0, 0, 9.75]], "born_charges_e": [{"site": "In", "mean": 2.45, "tensor": [[2.44, 0, 0], [0, 2.44, 0], [0, 0, 2.49]]}, {"site": "Ga", "mean": 2.33, "tensor": [[2.37, 0, 0], [0, 2.37, 0], [0, 0, 2.26]]}, {"site": "P1", "mean": -2.33, "tensor": [[-2.46, 0, 0], [0, -2.46, 0], [0, 0, -2.06]]}, {"site": "P2", "mean": -2.46, "tensor": [[-2.34, 0, 0], [0, -2.34, 0], [0, 0, -2.69]]}], "infrared_active_frequencies_cm-1": [67, 199, 313, 328, 328, 358], "permittivity_that_each_adds": [0.03, 0.03, 1.21, 0.58, 0.59, 0.19], "other_optical_frequencies_cm-1": [], "highest_polar_longitudinal_frequency_cm-1": 380}, "measured": ["Measured on InGaP2 (alloy, F-43m): highest zone-centre phonon 372 cm⁻¹ (infrared transmission).", "Measured on Ga0.5In0.5P (R3m): zone-centre LO phonon 380 cm⁻¹ (film, GaP-like LO mode, spontaneously ordered alloy, approximate, Raman scattering).", "Measured on Ga0.5In0.5P (R3m): zone-centre LO phonon 360 cm⁻¹ (film, InP-like LO mode, spontaneously ordered alloy, approximate, Raman scattering)."], "structure": {"cell": {"a": 4.014, "c": 19.761}, "sites": [["In", "3a", 0, 0, 0], ["Ga", "3a", 0, 0, 0.4997], ["P", "3a", 0, 0, 0.1293], ["P", "3a", 0, 0, 0.6187]], "relaxed_in": "r²SCAN", "starting_structure": "a calculated one from the Materials Project"}, "ground_state": {"method": "r²SCAN", "program": "dft", "energy_above_hull_meV_per_atom": 42, "magnetic_order": "none"}, "notes_on_the_results": {"notes": ["The k-mesh may be coarse for the vibrations. It wasn't refined further, since a small error in their forces would change the static permittivity by under 4%.", "The least direct gap is only 1.09 eV in r²SCAN, whose gaps are usually too narrow, so the electronic permittivity and the figures that follow from it may be too large. In our tests r²SCAN's ε∞ was 7% above measurement in GaAs, but 29% in Cu₂O, whose band edge has d states.", "Of the 2.63 that the ions add to the mean permittivity, 1.21 comes from the vibration at 313 cm⁻¹ (kinetic energy 71% P and 29% Ga), 0.59 from that at 328 cm⁻¹ (78% P and 14% Ga) and 0.58 from that at 328 cm⁻¹ (82% P and 18% In). The polar vibrations' mean frequency, weighted by what each adds and taken over inverse squares, is 322 cm⁻¹. That leaves out those under 313 cm⁻¹, which together add only 0.06.", "The lowest optical vibration's kinetic energy is 43% Ga, 35% In and 22% P, and the highest one's 92% P.", "The remaining notes are on the crystal's structure and ground state.", "Another structure of this formula, one from Alexandria in space group I-42d, lies 30 meV per atom below the crystal.", "At its size, the gap in r²SCAN is typically 20 to 40% too narrow, by our tests, and can be under half the real one."]}, "run_times": {"this_property": ["r²SCAN DFPT Γ-point phonons, permittivity and Born charges with their ground state (4 atoms, 256 k-points, 864-point k-mesh for the density and further k-points of its own for the field's response): 25 s on 16 vCPUs (AMD EPYC)."]}}